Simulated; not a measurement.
{"formula": "BeO", "space_group": "P6_3mc", "property": "an insulator's quasiparticle gap, as photoemission measures it", "method": {"name": "G₀W₀, starting from the crystal as relaxed in r²SCAN", "program": "dft", "settings": {"start": "HSE06"}, "as_run": ["G₀W₀ from HSE06, by the DFT code, on the structure that r²SCAN relaxed in the DFT code, with the screening's full dependence on frequency and without spin–orbit coupling or phonons."], "by_quantity": ["band gap, least direct gap: G₀W₀ from HSE06"], "in_general": "One step of many-body perturbation theory corrects a starting functional's band edges for screened exchange and correlation. Excitons, phonons and spin–orbit coupling, which usually lower absorption edges, are left out. Started from r²SCAN it averaged 0.1 eV above 24 simple solids' measured gaps, and started from HSE06 0.3, scattering by 0.2. From r²SCAN, shallow filled d levels left gaps too narrow, by 1.4 eV in CuCl and 0.5 in ZnO, probably partly because our basis is incomplete. The DFT code calculates the quasiparticle levels. Our own scripts extrapolate them in plane waves and k-points, interpolate the corrections onto the crystal's denser bands, and for heavy atoms may estimate spin–orbit coupling from its effect in r²SCAN."}, "notes": ["G₀W₀ from HSE06, by the DFT code, on the structure that r²SCAN relaxed in the DFT code, with the screening's full dependence on frequency and without spin–orbit coupling or phonons."], "structure": {"cell": {"a": 2.69, "c": 4.37}, "sites": [["Be", "2b", "1/3", "2/3", 0], ["O", "2b", "1/3", "2/3", 0.3777]], "relaxed_in": "r²SCAN", "starting_structure": "a measured one from the Crystallography Open Database"}, "values": {"band_gap_by_G₀W₀_from_HSE06_in_eV": 11.55, "least_direct_gap_by_G₀W₀_from_HSE06_in_eV": 11.55, "excess_of_the_least_direct_gap_over_the_band_gap_by_G₀W₀_from_HSE06_in_eV": 0}, "notes_on_the_results": {"notes": ["Band gap by G₀W₀: 11.55 eV, direct, at Γ.", "In HSE06, G₀W₀'s two edge states lie 9.58 eV apart. With bare exact exchange in place of HSE06's exchange and correlation they would lie 18.8 eV apart, so screening takes back 7.3 eV. The quasiparticles' weights Z are 0.84 at the top and 0.88 at the bottom.", "Convergence: 245 k-points, with the screening and the empty bands cut off at 100 eV, give an unconverged 10.99 eV. Extrapolating the mesh, from 108 and 245 points, changes that by −0.01 eV. Extrapolating the basis, by runs with harder PAW files and cutoffs of up to 600 eV on a coarser mesh, from r²SCAN, changes it by +0.57 eV. The numerical error is about ±0.06 eV, mostly from the basis."], "on_the_method": {"caveats": ["The numerical error is about ±0.06 eV, mostly from the basis."], "uncertainty_of_the_calculation": {"band gap": "0.06 eV"}}}, "run_times": {"this_calculation": ["G₀W₀@HSE06 quasiparticle energies with their ground state, 2 runs (4 atoms, 70 bands, 100 eV screening cutoff): 28 s (108 k-points) and 45 s (245 k-points) on 4 vCPUs (Intel Xeon).", "G₀W₀@r²SCAN quasiparticle energies with their ground state, 4 runs (4 atoms, 18 k-points): from 2 s (70 bands, 100 eV screening cutoff) to 3.9 min (924 bands, 600 eV screening cutoff) on 4 vCPUs (Intel Xeon), summing to 5.0 min.", "r²SCAN single point with band energies (4 atoms, 486 k-points, bands at 37 k-points): 1 s on 4 vCPUs (Intel Xeon).", "Together these used 25 vCPU-minutes."]}}